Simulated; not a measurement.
{"material": "amorphous SiO₂/largely crystalline HfO₂ with an oxide layer of 75% Be and 25% Mg", "family": "dipole layers between amorphous silica and largely crystalline hafnia", "design": {"dopant": "Be", "codopant": "Mg", "share": 25}, "added_cations_1e14_per_cm2": {"Be": 5.44, "Mg": 1.81}, "method": "Learned potentials made this structure. NEP89 quenched the two films, and PET-MAD relaxed them, and then, with every mass set to 25 u, melted the middle of the stack at 5000 K, held it at 3200 K for 4.5 ps, cooled it to 1400 K in 9 ps and then to 100 K, and relaxed it. r²SCAN at 500 eV (PAW, Γ point, dipole correction) then relaxed it for up to 12 steps, towards 0.12 eV/Å. Atoms tagged 0 stayed where the potentials put them, and those tagged 2 moved as one body. The undoped stacks' and crystalline oxides' values were calculated beforehand in the DFT code, with the same PAW files. A threshold shift is the vacuum step of a blank, which is the same stack with a layer of HfO₂, less this stack's.", "check_against_measurements": "This method missed its check: for six elements, differences between mean shifts were 0.32 V off, where 0.25 was allowed and predicting no change gives 0.44. That supports a large change's direction, and not its size. The other quantities are unchecked. No measured shift was compared for Be.", "limits": "There is no silicon channel, gate metal or fixed charge, and the layer was put at the interface by hand. The potentials have no explicit long-range electrostatics. PET-MAD's energies favour large dipoles more than r²SCAN's do, so it probably exaggerates differences between layers. The slab's free faces can set its gap. The melt's height is fixed by an assumed volume for each oxide, which the added thickness mostly repeats.", "note": "This is one small glass. Its step scatters from glass to glass by 0.6 to 1.2 V, depending on the layer, so only the mean of many is a prediction. A state's shares are as the DFT code divides it among the atoms, and another division would give other shares.", "zero_of_the_shifts": "The blank only adds HfO₂ to HfO₂, which should shift nothing, yet its vacuum step lies 0.26 ± 0.05 V from that of the stack with no layer, for an unknown cause. So the zero of these shifts is unsure by about that much, and those from the blank were mostly more negative than the measured ones.", "threshold_shift_of_all_cells_V": {"mean": 0.016, "standard_error": 0.08, "cells": 127, "mean_from_the_stack_with_no_layer": 0.277}, "r2SCAN": {"vacuum_step_hafnia_less_silica_eV": -1.425, "slab_gap_eV": 4.14, "highest_filled_state_shares": {"O": 0.94, "Si": 0.02, "Hf": 0.01, "Be": 0.01, "Mg": 0.0}, "lowest_empty_state_shares": {"O": 0.4, "Si": 0.0, "Hf": 0.6, "Be": 0.0, "Mg": 0.0}, "threshold_shift_V": -0.481, "largest_force_left_eV_per_angstrom": 0.057, "dopants": {"Be": {"effective_coordination_number": 3.42, "oxygen_bond_angstrom": 1.599, "share_of_its_oxygens_on_Si": 0.31, "share_of_its_oxygens_on_Hf": 0.75}, "Mg": {"effective_coordination_number": 4.34, "oxygen_bond_angstrom": 2.051, "share_of_its_oxygens_on_Si": 0.43, "share_of_its_oxygens_on_Hf": 0.43}}, "Si_O_Si_bridges": 41, "oxygens_on_one_Si": 14, "O_O_bonds": 0}, "structure_from_the_learned_potentials": {"cell_angstrom": [10.5, 10.5, 28.0], "elements": "O O O O O Si O Si O O O O Si O Si O Si O Si O O O O Si O Si Si Si O Si O O O Si O Si Si O Si Si O O Si O O Si O Si O O O O O O O Si Si O O O O Si O O O O O O Si O O Si O Hf O O O O Hf Hf O O Hf O O Hf O O Hf O Hf O O O O O Hf O Hf O O O O O O O Hf O O O Hf Hf Hf O O Hf O Hf Hf O O O Hf Hf Hf O O O O O O Hf Hf Hf O O Hf O O O O O O Hf Be Be Be Be Be Mg O Be O O O O O O Mg O", "tags": "0001011101010110011000000001011011100000001011011100110001011111101111011222212112112211212122221211222212212112211212122211112221121112111112121111111111111111", "positions_angstrom": [[1.98, 3.914, 8.098], [7.871, 2.614, 8.216], [5.545, 5.747, 6.72], [5.014, 7.945, 10.409], [4.013, 0.08, 6.14], [2.274, 0.849, 11.922], [3.716, 5.489, 10.396], [8.606, 5.007, 11.966], [9.98, 6.447, 5.338], [7.608, 8.239, 14.012], [4.756, 4.007, 8.488], [6.403, 0.802, 11.833], [0.583, 4.335, 8.828], [7.05, 9.679, 9.9], [4.811, 6.496, 11.155], [0.914, 9.46, 9.078], [7.845, 2.907, 6.601], [1.307, 6.139, 15.129], [1.967, 0.066, 9.656], [8.814, 4.104, 6.08], [8.344, 1.584, 5.766], [6.611, 7.559, 8.397], [1.002, 4.284, 5.684], [5.262, 9.753, 6.756], [1.362, 9.98, 6.564], [8.335, 0.04, 6.288], [10.143, 5.045, 6.179], [5.237, 1.014, 17.886], [5.351, 8.254, 6.132], [8.532, 3.787, 14.645], [1.225, 0.85, 13.093], [2.798, 0.661, 8.392], [10.029, 7.983, 13.768], [7.674, 0.094, 11.083], [5.556, 2.681, 13.487], [9.176, 7.733, 5.977], [5.084, 4.227, 6.918], [10.095, 8.07, 7.273], [2.203, 3.553, 6.51], [0.196, 9.522, 7.629], [6.27, 3.27, 6.35], [4.989, 9.603, 8.343], [5.246, 1.93, 12.124], [9.394, 0.018, 7.543], [8.564, 1.329, 10.448], [4.874, 4.341, 10.075], [2.123, 1.965, 6.205], [1.124, 5.19, 11.768], [7.45, 9.791, 16.63], [6.004, 5.392, 10.794], [6.756, 10.362, 6.627], [8.835, 9.25, 5.359], [1.432, 6.695, 12.369], [3.777, 1.224, 12.328], [10.26, 2.956, 9.0], [2.582, 0.539, 6.792], [6.294, 7.138, 6.85], [2.525, 9.82, 11.088], [7.734, 7.048, 6.169], [4.31, 6.967, 12.594], [8.397, 4.035, 10.609], [8.662, 8.055, 12.792], [7.773, 4.421, 13.271], [10.155, 4.79, 12.395], [1.63, 1.413, 10.52], [10.331, 5.324, 7.781], [5.041, 2.923, 10.832], [0.867, 5.175, 10.16], [8.746, 2.737, 9.618], [9.591, 4.851, 15.18], [3.7, 4.014, 6.102], [5.93, 8.702, 9.316], [5.005, 3.872, 16.862], [1.792, 7.333, 21.134], [5.29, 0.65, 22.662], [0.042, 0.964, 20.835], [5.289, 3.457, 22.6], [2.388, 8.309, 14.194], [8.793, 2.083, 21.129], [5.501, 4.105, 14.881], [10.103, 5.426, 17.926], [1.79, 0.65, 22.657], [3.533, 3.429, 18.43], [9.625, 10.467, 15.588], [5.293, 8.71, 22.608], [5.293, 7.334, 21.138], [1.961, 4.478, 17.683], [1.959, 10.049, 18.332], [3.543, 9.999, 22.233], [1.309, 3.395, 14.679], [0.044, 10.001, 22.231], [7.351, 3.635, 15.751], [3.541, 0.965, 20.842], [8.792, 5.898, 22.659], [5.287, 5.897, 22.662], [7.046, 8.742, 20.657], [0.478, 1.537, 14.833], [0.042, 6.217, 20.84], [8.622, 1.01, 17.014], [8.843, 7.562, 19.071], [1.79, 5.897, 22.655], [3.541, 6.217, 20.839], [1.788, 3.457, 22.594], [7.041, 6.218, 20.846], [3.652, 4.595, 14.378], [3.535, 3.487, 20.644], [0.039, 4.746, 22.224], [5.488, 7.588, 18.789], [0.041, 8.737, 20.654], [3.782, 1.434, 17.299], [0.167, 3.461, 18.393], [3.538, 4.747, 22.226], [5.29, 2.083, 21.133], [8.686, 2.601, 18.791], [7.389, 5.303, 18.098], [7.043, 10.0, 22.238], [5.224, 2.17, 19.091], [1.79, 2.082, 21.126], [7.259, 8.782, 18.392], [1.795, 8.708, 22.603], [8.79, 3.459, 22.598], [0.037, 3.488, 20.641], [1.313, 6.351, 17.156], [5.478, 6.014, 17.412], [0.237, 9.09, 18.6], [1.71, 7.536, 18.943], [7.04, 3.491, 20.647], [7.042, 0.968, 20.848], [8.793, 8.709, 22.611], [5.348, 10.024, 18.458], [3.536, 9.322, 16.519], [7.04, 4.748, 22.23], [6.814, 3.494, 18.457], [3.568, 8.558, 18.334], [10.382, 2.162, 16.891], [8.796, 0.651, 22.659], [8.786, 8.57, 15.568], [1.792, 2.415, 19.064], [5.023, 4.764, 19.01], [5.513, 6.088, 15.412], [9.138, 2.312, 14.384], [3.55, 8.741, 20.652], [0.052, 8.057, 16.871], [8.793, 7.336, 21.139], [1.029, 7.299, 13.898], [8.655, 6.298, 17.955], [2.469, 3.911, 13.738], [2.68, 0.249, 16.984], [2.546, 9.419, 15.271], [2.75, 8.162, 12.232], [1.883, 0.294, 15.643], [0.544, 4.744, 14.882], [9.021, 10.233, 18.54], [2.144, 4.077, 12.271], [8.427, 6.675, 11.89], [6.634, 1.621, 17.274], [3.469, 6.765, 17.255], [8.565, 9.482, 11.924], [3.725, 6.586, 14.494], [7.786, 7.371, 16.94]]}, "structure_after_r2SCAN": {"cell_angstrom": [10.5, 10.5, 28.0], "elements": "O O O O O Si O Si O O O O Si O Si O Si O Si O O O O Si O Si Si Si O Si O O O Si O Si Si O Si Si O O Si O O Si O Si O O O O O O O Si Si O O O O Si O O O O O O Si O O Si O Hf O O O O Hf Hf O O Hf O O Hf O O Hf O Hf O O O O O Hf O Hf O O O O O O O Hf O O O Hf Hf Hf O O Hf O Hf Hf O O O Hf Hf Hf O O O O O O Hf Hf Hf O O Hf O O O O O O Hf Be Be Be Be Be Mg O Be O O O O O O Mg O", "tags": "0001011101010110011000000001011011100000001011011100110001011111101111011222212112112211212122221211222212212112211212122211112221121112111112121111111111111111", "positions_angstrom": [[1.98, 3.914, 8.098], [7.871, 2.614, 8.216], [5.545, 5.747, 6.72], [5.06, 7.961, 10.429], [4.013, 0.08, 6.14], [2.279, 0.848, 11.864], [3.712, 5.525, 10.328], [8.584, 5.022, 11.909], [9.98, 6.447, 5.338], [7.518, 8.181, 13.787], [4.756, 4.007, 8.488], [6.35, 0.742, 11.716], [0.583, 4.335, 8.828], [7.095, 9.686, 9.8], [4.805, 6.498, 11.13], [0.914, 9.46, 9.078], [7.845, 2.907, 6.601], [1.304, 6.087, 14.888], [1.965, 0.068, 9.633], [8.814, 4.104, 6.08], [8.344, 1.584, 5.766], [6.611, 7.559, 8.397], [1.002, 4.284, 5.684], [5.262, 9.753, 6.756], [1.362, 9.98, 6.564], [8.335, 0.04, 6.288], [10.143, 5.045, 6.179], [5.084, 1.009, 17.621], [5.351, 8.254, 6.132], [8.507, 3.79, 14.569], [1.17, 0.77, 12.966], [2.798, 0.661, 8.392], [9.961, 7.941, 13.621], [7.673, 0.093, 11.002], [5.669, 2.617, 13.406], [9.176, 7.733, 5.977], [5.084, 4.227, 6.918], [10.095, 8.07, 7.273], [2.203, 3.553, 6.51], [0.196, 9.522, 7.629], [6.27, 3.27, 6.35], [4.989, 9.603, 8.343], [5.245, 1.897, 12.063], [9.394, 0.018, 7.543], [8.57, 1.336, 10.428], [4.85, 4.343, 10.066], [2.123, 1.965, 6.205], [1.09, 5.216, 11.704], [7.3, 9.783, 16.381], [5.983, 5.367, 10.817], [6.756, 10.362, 6.627], [8.835, 9.25, 5.359], [1.4, 6.729, 12.236], [3.75, 1.265, 12.34], [10.26, 2.956, 9.0], [2.582, 0.539, 6.792], [6.294, 7.138, 6.85], [2.588, 9.84, 11.028], [7.734, 7.048, 6.169], [4.252, 6.936, 12.555], [8.385, 4.016, 10.596], [8.632, 8.033, 12.622], [7.732, 4.518, 13.249], [10.133, 4.821, 12.382], [1.628, 1.422, 10.477], [10.331, 5.324, 7.781], [5.002, 2.916, 10.804], [0.814, 5.227, 10.118], [8.749, 2.735, 9.602], [9.615, 4.787, 15.126], [3.7, 4.014, 6.102], [5.942, 8.709, 9.3], [4.96, 3.86, 16.624], [1.646, 7.33, 20.856], [5.144, 0.646, 22.384], [-0.104, 0.96, 20.557], [5.143, 3.454, 22.322], [2.277, 8.326, 14.053], [8.647, 2.079, 20.851], [5.521, 4.132, 14.686], [9.966, 5.439, 17.742], [1.644, 0.647, 22.379], [3.389, 3.421, 18.162], [9.458, 10.464, 15.318], [5.147, 8.707, 22.33], [5.147, 7.331, 20.86], [1.818, 4.472, 17.414], [1.812, 10.039, 18.123], [3.397, 9.995, 21.955], [1.277, 3.329, 14.497], [-0.102, 9.997, 21.953], [7.352, 3.614, 15.709], [3.395, 0.961, 20.564], [8.646, 5.894, 22.381], [5.141, 5.893, 22.383], [6.9, 8.739, 20.378], [0.366, 1.503, 14.649], [-0.104, 6.213, 20.561], [8.451, 1.021, 16.729], [8.717, 7.58, 18.805], [1.644, 5.893, 22.377], [3.395, 6.214, 20.561], [1.642, 3.454, 22.316], [6.895, 6.214, 20.568], [3.659, 4.484, 14.199], [3.389, 3.483, 20.366], [-0.107, 4.743, 21.946], [5.334, 7.601, 18.556], [-0.105, 8.734, 20.375], [3.621, 1.446, 17.059], [0.018, 3.456, 18.132], [3.392, 4.744, 21.947], [5.144, 2.079, 20.854], [8.539, 2.581, 18.507], [7.249, 5.327, 17.915], [6.897, 9.997, 21.959], [5.1, 2.175, 18.812], [1.644, 2.078, 20.848], [7.11, 8.796, 18.141], [1.649, 8.705, 22.325], [8.644, 3.455, 22.32], [-0.109, 3.485, 20.363], [1.164, 6.336, 16.925], [5.353, 6.031, 17.202], [0.076, 9.085, 18.339], [1.561, 7.52, 18.668], [6.894, 3.488, 20.368], [6.896, 0.964, 20.57], [8.647, 8.706, 22.333], [5.2, 10.036, 18.233], [3.438, 9.371, 16.314], [6.894, 4.744, 21.952], [6.686, 3.496, 18.13], [3.426, 8.559, 18.09], [10.253, 2.125, 16.655], [8.65, 0.648, 22.381], [8.652, 8.559, 15.358], [1.648, 2.414, 18.79], [4.854, 4.772, 18.743], [5.45, 6.096, 15.21], [9.037, 2.322, 14.183], [3.404, 8.737, 20.374], [-0.088, 8.041, 16.604], [8.647, 7.333, 20.861], [0.974, 7.312, 13.734], [8.512, 6.301, 17.736], [2.456, 3.819, 13.587], [2.531, 0.252, 16.808], [2.428, 9.432, 15.101], [2.748, 8.168, 12.14], [1.708, 0.259, 15.497], [0.531, 4.694, 14.66], [8.876, 10.232, 18.263], [2.111, 4.084, 12.142], [8.414, 6.665, 11.716], [6.462, 1.579, 16.974], [3.335, 6.78, 16.966], [8.576, 9.486, 11.818], [3.566, 6.503, 14.418], [7.626, 7.366, 16.707]]}, "run_times": ["melt and quench of 2 cells with the learned potential PET-MAD, 64 runs (160 atoms): 1,995 to 9,053 s each on 4 vCPUs (AMD EPYC, Intel Xeon).", "r²SCAN relaxation, 128 runs (160 atoms): 138 to 1,126 s each on 16 vCPUs (AMD EPYC, Intel Xeon).", "HSE06 single point, 4 runs (160 atoms): 583 to 738 s each on 16 vCPUs (Intel Xeon)."]}